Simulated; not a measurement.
{"formula": "Ru5PtGa6", "space_group": "Immm", "property": "electric field gradients and quadrupole couplings", "method": {"name": "r²SCAN", "program": "dft", "known_error": "These runs use's own PAW data, which differ from the ground state's."}, "notes": ["The gradients are for atoms at rest. Vzz is the tensor's principal value of largest size. A coupling is the size of eQVzz/h, for the isotope's tabulated quadrupole moment Q (Stone, IAEA, INDC(NDS)-0833, 2021). A site's number counts its element's sites in the structure's order.", "Spin–orbit coupling is left out, which can move the gradients at and beside Pt. In our tests it moved some heavy elements' by next to nothing, and Bi's in Bi₂Se₃ by over half.", "We haven't compared a gradient at Pt with measurement, so the known error doesn't cover it."], "caution": "Some of these results are doubtful; see the notes after them.", "structure": {"cell": {"a": 4.252, "b": 6.019, "c": 12.764}, "sites": [["Ru", "2a", 0, 0, 0], ["Ru", "4i", 0, 0, 0.341], ["Ru", "4j", 0.5, 0, 0.1693], ["Pt", "2d", 0.5, 0, 0.5], ["Ga", "4h", 0, 0.2625, 0.5], ["Ga", "8l", 0, 0.2436, 0.1705]], "relaxed_in": "r²SCAN", "starting_structure": "a calculated one from the Alexandria database"}, "values": {"sites": {"Ru1": {"Vzz_1e21_V_per_m2": 6.78, "asymmetry": 0.08, "isotope": "101Ru", "quadrupole_coupling_size_MHz": 75.4, "highest_NQR_line_MHz": 22.6}, "Ru2": {"Vzz_1e21_V_per_m2": -3.03, "asymmetry": 0.17, "isotope": "101Ru", "quadrupole_coupling_size_MHz": 33.7, "highest_NQR_line_MHz": 10.0}, "Ru3": {"Vzz_1e21_V_per_m2": -0.9, "asymmetry": 0.81, "isotope": "101Ru", "quadrupole_coupling_size_MHz": 9.96, "highest_NQR_line_MHz": 2.72}, "Pt": {"Vzz_1e21_V_per_m2": -5.66, "asymmetry": 1.0}, "Ga1": {"Vzz_1e21_V_per_m2": 2.19, "asymmetry": 0.81, "isotope": "69Ga", "quadrupole_coupling_size_MHz": 9.07, "highest_NQR_line_MHz": 5.01}, "Ga2": {"Vzz_1e21_V_per_m2": 2.48, "asymmetry": 0.09, "isotope": "69Ga", "quadrupole_coupling_size_MHz": 10.3, "highest_NQR_line_MHz": 5.13}}}, "ground_state": {"method": "r²SCAN", "program": "dft", "energy_above_hull_meV_per_atom": 0, "magnetic_order": "none"}, "notes_on_the_results": {"notes": ["By Löwdin's projections in the DFT code, Pt's d orbitals hold 8.97 electrons, and dxy + dx²−y² − (dxz + dyz)/2 − dz² is 0.00, with z along the axis of Vzz. These counts move charge from anions to cations, so they compare only between sites with like neighbours, and to about 0.03 electron. A positive imbalance makes Vzz more positive, but uneven p orbitals, which aren't counted, often outweigh it.", "The gradient at Pt is what is left of large parts that cancel.", "At Ru1, Ru2, Ru3, Ga1 and Ga2, a coarser mesh of k-points may change the gradient by up to a quarter, or by 0.04 × 10²¹ V/m² where it is small.", "Where the asymmetry is near 1, Vzz's sign and axis say little."]}, "run_times": {"this_property": ["r²SCAN single point with electric field gradients (12 atoms, 1,125 k-points): 32 s on 4 vCPUs (Intel Xeon).", "r²SCAN single point with electric field gradients on a coarser k-mesh as a check (12 atoms, 540 k-points): 53 s on 4 vCPUs (Intel Xeon).", "r²SCAN single point (12 atoms, 540 k-points): 47 s on 4 vCPUs (AMD EPYC).", "Together these used 8.8 vCPU-minutes."]}}